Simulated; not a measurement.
{"formula": "TiO2", "space_group": "I4_1/amd", "property": "point defect", "of": {"defect": "Ca on Ti's site"}, "method": {"name": "HSE06 supercell at one k-point, with the atoms relaxed from where r²SCAN left them after a search in PBEsol, and corrected for its size, with r²SCAN's changes of energy in a larger supercell of 144 atoms", "program": "VASP 6.6.1, with our DFT code for the band gap and the permittivities, and pydefect 0.10.1 for the correction", "known_error": "This sort of defect wasn't checked systematically, but donors' levels deeper than 0.1 eV were 0.3 eV from measured ones on average, and anion vacancies' 0.5 eV; those tests had no larger supercell and no relaxation in the hybrid. This method failed a later check on impurities of many sorts, though it would have passed without the cases in Ge. It missed 11 of 52 measured levels, and we allowed at most a fifth. With each missed one put at a band edge, it was off by 17% of the gap on average, and a guess of mid-gap by 24%. That leaves out 54 more, which it hadn't settled or hadn't been run for. Of the 33 in hosts other than Ge it missed 2, and was off by 9%, against that guess's 24%."}, "notes": ["Charges from +2 to −2 were calculated, in a supercell of 72 atoms whose images lie 9.6 Å apart. There, at one mean-value k-point, away from Γ, VASP relaxed 21 defect structures with PBEsol, and then, with r²SCAN, the best at each charge that the defect held. A relaxation stops, often at its first step in the second functional, once it is predicted to gain under 4 meV more in the first or 8 meV in the second, and that gain is counted. One that runs out of steps may have up to 50 meV left. The size correction (after Kumagai and Oba) uses a static permittivity of 27 to 57 by axis.", "This Ca has no valence electron left to give once the defect's charge is −2, so at +2 the further holes are on the host's atoms. Only the nearest neighbours are listed, so longer bonds may be left out.", "In such a compound of Ti, HSE06's gap may be too wide as well as too narrow, and the levels' depths err with it.", "The remaining notes are on the crystal's structure and ground state.", "The gap in r²SCAN is typically 20 to 30% too narrow, by our tests."], "caution": "Some of these results are doubtful; see the notes after them.", "structure": {"origin_choice": 2, "cell": {"a": 3.778, "c": 9.583}, "sites": [["Ti", "4a", 0, 0.75, 0.125], ["O", "8e", 0, 0.25, 0.0823]], "relaxed_in": "r²SCAN", "starting_structure": "a measured one from the Crystallography Open Database"}, "values": {"host_band_gap_eV": 3.67, "stable_charges": [2, -2], "further_charges_may_be_stable": true, "transition_levels": [{"charges": "+2/-2", "above_valence_band_eV": 1.14, "below_conduction_band_eV": 2.53}]}, "ground_state": {"method": "r²SCAN", "program": "our DFT code", "energy_above_hull_meV_per_atom": 0, "magnetic_order": "none"}, "notes_on_the_results": {"notes": ["VASP then relaxed the perfect cell and five of the defect's structures in HSE06, on the same lattice. The perfect cell's atoms moved by up to 0.01 Å, which gained 0.03 eV, and the defect's structures were given the same moves beforehand. The valence-band top is the perfect cell's highest level, moved by r²SCAN's step from its k-point to the true top. The gap of 3.67 eV is HSE06's by our DFT code on r²SCAN's structure, plus the 0.03 eV by which relaxing widened it at the cell's k-point.", "With r²SCAN, VASP also relaxed the states that are stable or nearly so in a larger supercell, of 144 atoms whose images lie 12.2 Å apart, and corrected them likewise. That changed their energies by −0.06 eV at +2, +0.02 eV at 0, +0.04 eV at −1 and +0.06 eV at −2. HSE06 wasn't run in that cell, and its energies at those charges are given the same changes.", "As the Fermi level rises through the gap, the defect's charge goes from +2 to −2. (+2/−2) lies 1.14 eV above the valence-band top and 2.53 eV below the conduction-band bottom. It takes more than one electron at once (negative U), and there the charge +1 lies 0.21 eV higher, 0 lies 0.69 eV higher and −1 lies 0.01 eV higher.", "Counting from the valence-band top, the study from r²SCAN's energies, in HSE06's gap of 3.64 eV on r²SCAN's structure, has (+2/−2) unsettled at 0.97 eV.", "At a charge of −2, it has 6 O at 2.14 to 2.28 Å, where Ti had 6 O at 1.93 to 1.98 Å. At a charge of +2, it has 6 O at 2.11 to 2.40 Å, where Ti had 6 O at 1.93 to 1.98 Å, and one O atom has moved 1.5 Å off its site, and two O have formed a bond of 1.41 Å.", "At a charge of 0 it can rearrange, but the best such structure that was found misses being stable by 0.69 eV where it comes nearest: it has 6 O at 2.10 to 2.25 Å, where Ti had 6 O at 1.93 to 1.98 Å, and 2 O atoms have moved 0.9 Å off their sites, and two O have formed a bond of 1.48 Å.", "The defect's own relaxation in HSE06 gained 0.13 eV at +2, 0.11 eV at +1, 0.05 eV at 0, 0.05 eV at −1 and 0.02 eV at −2.", "The following capture's numbers are only for information, and aren't settled, since one of its two states isn't counted as stable. At a charge of +2 the defect can capture an electron from the conduction-band bottom, which frees 2.32 eV. Its luminescence isn't settled, since with the atoms held the charge of +1 didn't stay on the defect, so these numbers are only for information. The atoms then move, by 4.4 amu^½ Å in mass-weighted distance, and give 2.72 eV to phonons, which is more than that, so it gives off no light. Of that relaxation, 0.13 eV is the correction for the cell's size, mostly for the ions' polarisation beyond it. The motion and its forces are only those within the cell. By the forces that set off that motion, the phonons' mean energy is 8 meV, and so the Huang–Rhys factor is 360. The two states' parabolas cross 0.02 eV up, which is the classical barrier to capture without light. Any error in HSE06's gap passes into these energies. This capture is at the level (+2/+1), 1.35 eV above the valence-band top and 2.32 eV below the conduction-band bottom. That isn't among the levels above, since the state at a charge of +1 misses being stable by 0.21 eV where it comes nearest. In that state, with one unpaired electron and 86% of the atoms' spin on two O, it has 6 O at 2.06 to 2.28 Å, where Ti had 6 O at 1.93 to 1.98 Å, and one O atom has moved 1.4 Å off its site, and two O have formed a bond of 1.31 Å.", "The functionals r²SCAN, HSE06 and DD-RSH-CAM agree that this defect can turn positive (a donor level) or negative (an acceptor level), but not on its charges: in r²SCAN and HSE06 it is stable at a charge of +2 and −2; in DD-RSH-CAM at +2, −1 and −2. A level counts here however deep it is, and needn't dope the crystal. Further charges may be stable in r²SCAN and HSE06. The one level that can be compared is (+2/−2): r²SCAN and HSE06 put it 27% and 31% of the way up their gaps, and differ by 4% of the gap. These results aren't independent: each hybrid starts from r²SCAN's structures and spins and tries no other charge, and r²SCAN takes HSE06's band edges."]}, "run_times": {"this_property": ["Our DFT code, r²SCAN single point (6 atoms, 147 k-points): 3 s on 4 vCPUs (AMD EPYC).", "Our DFT code, HSE06 single point with band energies (6 atoms, 147 k-points, bands at 5 k-points): 23 s on 16 vCPUs (AMD EPYC).", "Our DFT code, r²SCAN single point with band energies (6 atoms, 243 k-points, bands at 4 k-points): 7 s on 4 vCPUs (AMD EPYC).", "Our DFT code, r²SCAN DFPT Γ-point phonons, permittivity and Born charges with their ground state (6 atoms, 200 k-points, further k-points of its own for the field's response): 23 s on 4 vCPUs (Intel Xeon).", "pydefect, finite-size charge corrections, 33 runs: 2 to 4 s each on 4 vCPUs, summing to 76 s.", "Its runs, timed or not, include those on the perfect crystal, and the semilocal search for the defect's structures."]}}